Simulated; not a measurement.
{"formula": "CaMgIr4", "space_group": "F-43m", "property": "band gap", "method": {"name": "HSE06, without phonons or spin–orbit coupling", "program": "dft", "known_error": "In our tests HSE06 closed several narrow gaps, of up to 0.3 eV, and an optical one of 0.75 eV. A zero can also be false where the real crystal has a lower symmetry."}, "caution": "The crystal's structure or ground state is in some doubt; see the notes after the results.", "structure": {"cell": {"a": 7.427}, "sites": [["Ca", "4a", 0, 0, 0], ["Mg", "4c", 0.25, 0.25, 0.25], ["Ir", "16e", 0.6248, 0.6248, 0.6248]], "relaxed_in": "r²SCAN", "starting_structure": "a calculated one from the Alexandria database"}, "values": {"band_gap_eV": 0.0}, "ground_state": {"method": "r²SCAN", "program": "dft", "energy_above_hull_meV_per_atom": 71, "band_gap_eV": 0.0, "band_gap_with_spin_orbit_eV": 0.0, "magnetic_order": "ferromagnetic"}, "notes_on_the_results": {"notes": ["Neither spin has a gap at the Fermi level in HSE06.", "The remaining notes are on the crystal's structure and ground state.", "DFT often gives a metal weak moments that the real one lacks, so this one's may not be real.", "Spin–orbit coupling takes the ground state's density of states at the Fermi level from 0.55 to 0.88 per eV per atom. So large a change may come from a sharp peak, and is then unreliable.", "Spin–orbit coupling takes the ground state's largest spin moment from 0.23 to 0.13 μB."]}, "run_times": {"this_property": ["HSE06 single point with band energies (6 atoms, 5×5×5 k-mesh, bands at 6 k-points, spin-polarised): 26 s on 16 vCPUs (AMD EPYC)."]}}